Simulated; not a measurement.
{"formula": "Ba3YTi2O8", "space_group": "P-1", "property": "altermagnetism and spin splitting", "method": {"name": "r²SCAN+U (U = 1.4 eV on Ti)", "program": "dft", "known_error": "Its classing of a given order agreed with a second analysis for all 137 antiferromagnets in our tests, so it is as sure as the calculated order and structure."}, "notes": ["These values belong to the calculated collinear order, which may well not be the real one, and another order would have others.", "The remaining notes are on the crystal's structure and ground state.", "r²SCAN+U can choose the wrong magnetic order, or give one to a crystal that really has none.", "A U can give moments to a compound with one d electron that really has none, as it does the metal SrVO₃, and VO₂, whose ions really pair."], "caution": "The crystal's structure or ground state is in some doubt; see the notes after the results.", "values": {"is_altermagnet": false, "largest_spin_moment_within_a_sphere_μB": 0.46}, "structure": {"cell": {"a": 5.852, "b": 9.111, "c": 9.333, "alpha": 68.36, "beta": 72.28, "gamma": 73.33}, "sites": [["Ba", "1a", 0, 0, 0], ["Ba", "1h", 0.5, 0.5, 0.5], ["Ba", "2i", 0.1549, 0.1749, 0.5081], ["Ba", "2i", 0.3357, 0.3325, 0.9929], ["Y", "2i", 0.2465, 0.752, 0.7544], ["Ti", "2i", 0.0993, 0.581, 0.2364], ["Ti", "2i", 0.409, 0.9083, 0.275], ["O", "2i", 0.0844, 0.5827, 0.7063], ["O", "2i", 0.1108, 0.0695, 0.2338], ["O", "2i", 0.1446, 0.6508, 0.011], ["O", "2i", 0.242, 0.753, 0.2531], ["O", "2i", 0.2822, 0.2327, 0.7654], ["O", "2i", 0.3469, 0.8602, 0.4883], ["O", "2i", 0.3928, 0.4247, 0.2691], ["O", "2i", 0.4275, 0.9156, 0.7963]], "relaxed_in": "r²SCAN+U (U = 1.4 eV on Ti)", "starting_structure": "a calculated one from the Alexandria database"}, "ground_state": {"method": "r²SCAN+U", "program": "dft", "energy_above_hull_meV_per_atom": 40, "magnetic_order": "antiferromagnetic", "kind_of_order_is_decided_in_this_method": false}, "notes_on_the_results": {"notes": ["In the calculated order, spins are parallel out to 4.46 Å, and opposed in half of the Ti1–Ti1 pairs at 5.65 Å and in all at 5.85 Å. An element's sites are numbered as they come in the structure. The real crystal's pattern can be another.", "It isn't an altermagnet, since a translation takes one spin's atoms to the other's, which makes the two spins' bands the same at every k-point. None of the orders that were searched is one.", "The remaining notes are on the crystal's structure and ground state.", "The crystal's relaxation began in space group P-3m1 with 14 atoms in the primitive cell, and didn't keep that symmetry.", "The lowest calculated mixture of competing phases rests on the fitted energy of Ti, with which that metal's compounds are usually off by 0.1 eV for each of its atoms, and seldom by over 0.3. Alloys and other metal-rich compounds of Ti are left out in r²SCAN+U, and one of them might lower the mixture.", "The magnetic order is undecided, since the states that were compared may fill their orbitals differently."]}}